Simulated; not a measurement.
{"formula": "La2Cu(SeO3)4", "space_group": "P2_1/c", "property": "vacancy", "of": {"defect": "Se vacancy", "site": ["Se", "4e", 0.1275, 0.171, 0.3711], "charge": 0}, "method": {"name": "r²SCAN supercell, relaxed in a fixed cell", "program": "dft", "known_error": "In 25 pure metals the vacancy's energy was 0.3 eV from the measured one on average and up to 1.1 eV off, and five vacancies other than O's in compounds with a gap were 0.2 to 1.1 eV too low; no alloy or metallic compound was checked, and of magnetic compounds only two oxides, whose O vacancies were 0.3 and 0.9 eV too high."}, "notes": ["It is in an antiferromagnetic supercell of 76 atoms that repeats every 11.0 Å.", "In the compound the chemical potential of Se is at most its element's, and wherever it is lower, the vacancy costs less by as much.", "Only the neutral defect was calculated, though in a crystal with a gap a charged one may cost less.", "An element's sites are numbered in the order in which the structure lists them.", "The remaining notes are on the crystal's structure and ground state.", "r²SCAN can choose the wrong magnetic order, or give one to a crystal that really has none."], "caution": "Some of these results are doubtful; see the notes after them.", "values": {"formation_energy_with_its_atom_put_in_its_element_eV": 4.77, "the_same_with_no_atom_moved_eV": 7.99, "element_as": "trigonal Se (space group P3_121)", "change_of_net_moment_muB": 0.0}, "structure": {"cell": {"a": 10.627, "b": 7.147, "c": 8.433, "beta": 110.67}, "sites": [["La", "4e", 0.4158, 0.1684, 0.2631], ["Cu", "2a", 0, 0, 0], ["Se", "4e", 0.1275, 0.171, 0.3711], ["Se", "4e", 0.311, 0.6805, 0.368], ["O", "4e", 0.056, 0.1129, 0.8303], ["O", "4e", 0.1433, 0.1281, 0.1768], ["O", "4e", 0.2934, 0.2168, 0.4696], ["O", "4e", 0.3471, 0.6152, 0.571], ["O", "4e", 0.3805, 0.5137, 0.2797], ["O", "4e", 0.4384, 0.6555, 0.9069]], "relaxed_in": "r²SCAN", "starting_structure": "a calculated one from the Materials Project"}, "ground_state": {"method": "r²SCAN", "program": "dft", "energy_above_hull_meV_per_atom": 0, "magnetic_order": "antiferromagnetic"}, "notes_on_the_results": {"notes": ["Those differ slightly, which adds to the error of any difference between the runs, and can by itself fail a check.", "Of the sites that DFT relaxed, the cheapest is Se1.", "Relaxing moves the nearest atoms: 3 O by between 1.10 Å inwards and 0.07 Å outwards. The distances that shorten by 0.4 Å or more, to under 3.6 Å, are 1 O–O from 2.50 to 1.43 Å, 1 O–O from 2.67 to 1.43 Å, 1 Cu–O from 3.80 to 2.87 Å, 1 O–Se from 3.35 to 2.79 Å, 1 Cu–O from 4.37 to 3.06 Å, 1 O–O from 3.73 to 3.14 Å and 1 more, which may include new bonds.", "The crystal's gap in r²SCAN is 1.89 eV, and the vacancy leaves 2.0 electrons in it, about 0.7 eV above the valence band.", "A learned potential (PET-OMat) gave DFT its first guess. It also pushed the atoms around this vacancy to look for other minima, and the lowest that it reached in that way led DFT to the form that counts. Such a search can miss a still lower one. Six further starting structures for DFT, on one of the sites, had a new bond between two of the vacancy's anions, or one anion moved into the empty site. Those gave no clearly lower form. Also relaxed: Se1 from the undistorted crystal, 0.07 eV higher (its largest move is O's 0.80 Å and its shortest new contact is O–O at 1.30 Å); Se1 from its first guess, 0.18 eV higher (its largest move is O's 0.79 Å, its shortest new contact is O–O at 1.30 Å and its highest filled level lies about 0.5 eV above the valence band); Se1 from a starting structure with an anion in the empty site, 0.36 eV higher (its largest move is O's 1.51 Å, its shortest new contact is O–O at 1.39 Å and its highest filled level lies about 0.9 eV above the valence band); Se1 from a starting structure with an anion in the empty site, 0.49 eV higher; Se1 from a starting structure with bonded anions, 0.58 eV higher; Se1 from a starting structure with bonded anions, 0.85 eV higher. A further site was relaxed only with that potential, which puts Se2 higher, though it can misrank them.", "The remaining notes are on the crystal's structure and ground state.", "Without a U, the gap in r²SCAN of a compound with moments on an open d shell can be several times too narrow."]}, "run_times": {"this_property": ["The learned potential PET-OMat, relaxations of a supercell with a vacancy (75 atoms, 2 defect positions): 4.9 min on 16 vCPUs (AMD EPYC).", "r²SCAN relaxation in a fixed cell, 9 runs (9 k-points, spin-polarised): from 68 s (75 atoms, 8 steps) to 25 min (75 atoms, 23 steps) on 16 vCPUs, summing to 49 min.", "r²SCAN relaxation in a fixed cell (75 atoms, 9 k-points, spin-polarised, 14 steps): 21 min on 16 vCPUs (AMD EPYC).", "r²SCAN single point, 5 runs (spin-polarised): from 10 s (38 atoms, 18 k-points) to 65 s (75 atoms, 18 k-points) on 16 vCPUs, summing to 3.6 min.", "r²SCAN single point (75 atoms, 9 k-points, spin-polarised): 6.4 min on 16 vCPUs (Intel Xeon).", "Together these used 23 vCPU-hours.", "Its runs, timed or not, include those on the perfect crystal, but not any shared ones behind its element's energy."]}}